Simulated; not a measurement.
{"material": "Zr₂Pd on SiGe(110)", "family": "metallic compounds on silicon and germanium", "design": {"semiconductor": "SiGe", "face": "(110)", "contact": "Zr2Pd"}, "name": "Zr₂Pd on SiGe(110)", "semiconductor": "SiGe", "semiconductor_face": "(110)", "contact": "Zr2Pd", "contact_structure": "relaxed from COD 1522408", "contact_space_group": "I4/mmm", "spin": "none, so any magnetic order is left out", "terminating_element": null, "segregated_element": null, "method": "Periodic cells of alternating semiconductor and contact, each with two interfaces and its own orientation of the contact, which takes the strain. The learned potential PET-MAD chose each cell's endings and arrangement. Our DFT code then relaxed all but the semiconductor's middle in r²SCAN (PAW, 480 eV). A barrier joins r²SCAN's Fermi level to the bulk's HSE06 band edges through the electrostatic potential in that middle, with spin–orbit coupling in the valence edge. It and the interface energy are means of the cell's two interfaces. The interface energy is against the bulk semiconductor and the strained contact, whose strain energy is the learned potential's, at the chemical potentials given, which are in the middle of any range that is left free, and against the pure element for any added atoms. That with no reservoir has each cell at the potentials that favour it least, of those that the two crystals allow. A relaxation has settled once its forces are under 0.12 eV/Å and the next step promises under 0.03 eV, or once they are under 0.35 eV/Å and two steps have gained under 0.03 eV.", "check_against_measurements": {"summary": "This method failed its comparison with measurements on such contacts. Against published barriers of 12 compound contacts on Si and Ge, half of them sputtered nitrides and most with one reading, it was 0.30 eV off (root mean square). The difference between two contacts was 0.36 eV off, which is worse than the 0.26 eV of predicting none, and had the right sign in only 7 of 18 pairs that differ by 0.2 eV or more. Three of the nitrides, including the worst miss, had an amorphous layer at the interface, which the calculation lacks, but it fails without them too. SiGe and interface energies are unchecked. So these values are this method's, and aren't known to be a real contact's.", "properties": {}}, "notes": ["every interface is clean and at 0 K; the search lets the outer 3 to 4 Å of each crystal mix, which for a reactive metal can take up most or all of the contact, as that may be only 11 Å thick", "the search is short and can miss the lowest arrangement, and the barriers have no image lowering or band bending", "the k-mesh is shifted to leave out the zone's centre, so states at a band's very edge aren't sampled; a negative barrier means that the Fermi level lies in the band, and its size is rough", "VASP supplied the band edges' small steps from the k-mesh to the true extrema, and the spin–orbit shift", "SiGe is an ordered crystal, which stands for the alloy with equal parts"], "caution": "Some of these results are doubtful; see the notes after them.", "electron_barrier_eV": 0.6, "hole_barrier_eV": 0.44, "hse06_band_gap_eV": 1.03, "interface_energy_J_per_m2": -0.14, "interface_energy_with_no_reservoir_J_per_m2": -0.09, "values_are": "means over the cells", "cells_without_a_result": 0, "barrier_standard_error_eV": 0.08, "barrier_standard_error_is": "from the 0.14 eV by which such a contact's cells usually scatter", "chemical_potentials_against_the_elements_eV": {"Si": 0.01, "Ge": 0.01, "Zr": -0.37, "Pd": -0.76}, "cells": [{"contact_face": "(001)", "contact_strains_percent": [4.2, -6.1], "area_angstrom2": 87.0, "formula": "Ge51Pd25Si53Zr50", "electron_barrier_eV": 0.66, "hole_barrier_eV": 0.38, "interface_energy_J_per_m2": -0.31, "rough_electron_barriers_at_the_semiconductors_upper_and_lower_faces_from_the_field_in_its_middle_eV": [0.55, 0.77], "depth_of_the_deepest_atom_whose_bonding_differs_from_the_bulks_angstrom": 3.9, "k_mesh": [4, 2, 1], "largest_force_eV_per_angstrom": 0.112, "relaxation_settled": true, "thickest_mixed_layer_angstrom": 4.9, "contact_atoms": 75, "contact_atoms_over_3.6_angstrom_from_the_semiconductors": 34, "structure_from_the_learned_potential": {"lattice_angstrom": [[3.921, 5.545, 0.0], [-11.762, 5.545, 0.0], [2.782, -1.66, 41.859]], "species": ["Pd", "Pd", "Pd", "Pd", "Pd", "Pd", "Pd", "Zr", "Si", "Si", "Si", "Si", "Ge", "Si", "Zr", "Zr", "Pd", "Zr", "Zr", "Zr", "Zr", "Si", "Ge", "Zr", "Zr", "Ge", "Ge", "Si", "Si", "Ge", "Ge", "Zr", "Ge", "Ge", "Ge", "Si", "Ge", "Si", "Si", "Ge", "Si", "Si", "Si", "Si", "Si", "Ge", "Ge", "Ge", "Ge", "Si", "Si", "Si", "Si", "Ge", "Ge", "Ge", "Ge", "Si", "Si", "Si", "Si", "Ge", "Ge", "Ge", "Ge", "Si", "Si", "Si", "Si", "Ge", "Ge", "Ge", "Ge", "Si", "Si", "Si", "Si", "Ge", "Ge", "Ge", "Ge", "Si", "Si", "Si", "Si", "Ge", "Ge", "Ge", "Ge", "Si", "Si", "Si", "Si", "Ge", "Ge", "Ge", "Ge", "Ge", "Ge", "Ge", "Si", "Si", "Si", "Ge", "Si", "Si", "Si", "Ge", "Ge", "Si", "Si", "Ge", "Ge", "Ge", "Zr", "Si", "Ge", "Ge", "Si", "Zr", "Pd", "Ge", "Si", "Zr", "Zr", "Zr", "Zr", "Zr", "Zr", "Si", "Si", "Pd", "Pd", "Pd", "Pd", "Pd", "Pd", "Pd", "Pd", "Zr", "Zr", "Zr", "Zr", "Zr", "Zr", "Zr", "Zr", "Zr", "Zr", "Zr", "Zr", "Zr", "Zr", "Zr", "Zr", "Pd", "Pd", "Pd", "Pd", "Pd", "Pd", "Pd", "Pd", "Zr", "Zr", "Zr", "Zr", "Zr", "Zr", "Zr", "Zr", "Zr", "Zr", "Zr", "Zr", "Zr", "Zr", "Zr", "Zr"], "cartesian_positions_angstrom": [[2.72, 3.599, -15.555], [-2.646, 2.916, -15.146], [-2.64, 7.969, -15.214], [-0.524, 6.251, -14.488], [-6.943, 7.248, -14.944], [0.599, 0.376, -15.132], [-4.796, 4.841, -15.456], [-8.454, 4.565, -14.229], [-9.282, 7.177, -14.19], [-3.117, 5.825, -13.847], [-5.901, 5.626, -13.482], [-1.288, 1.338, -13.874], [1.061, 4.394, -13.869], [-5.757, 8.089, -12.976], [-4.618, 3.213, -13.105], [-7.975, 9.722, -13.043], [-3.48, 7.909, -12.549], [-1.414, 3.908, -12.792], [0.804, 1.543, -12.1], [-7.771, 6.843, -11.841], [-4.355, 5.697, -11.08], [-6.782, 4.393, -11.626], [-1.606, 6.528, -11.716], [1.174, 6.012, -11.679], [-5.549, 9.581, -10.631], [2.41, 3.396, -10.746], [-3.075, 3.232, -10.779], [0.003, 3.606, -10.53], [3.625, 5.424, -10.219], [-6.258, 6.92, -9.539], [-8.84, 6.442, -9.351], [-1.567, 5.37, -9.239], [-4.008, 4.397, -8.007], [0.837, 6.861, -9.189], [-7.769, 4.127, -8.087], [-5.728, 2.596, -8.135], [-7.825, 9.855, -7.92], [2.206, 2.608, -7.806], [-5.893, 8.414, -7.779], [0.083, 3.717, -7.884], [-2.129, 2.786, -7.64], [-7.804, 5.444, -5.973], [-3.934, 5.59, -5.904], [0.012, 0.056, -5.89], [-0.03, 5.436, -5.981], [-5.905, 6.938, -5.862], [-1.94, 6.967, -5.971], [-9.72, 6.881, -5.806], [-2.017, 1.332, -5.781], [-5.881, 8.317, -3.921], [-5.881, 2.772, -3.921], [1.96, 2.772, -3.921], [-1.96, 2.772, -3.921], [-7.841, 4.158, -3.921], [-3.921, 4.158, -3.921], [-7.841, 9.703, -3.921], [0.0, 4.158, -3.921], [-7.841, 5.545, -1.96], [-3.921, 5.545, -1.96], [0.0, 0.0, -1.96], [0.0, 5.545, -1.96], [-5.881, 6.931, -1.96], [-1.96, 6.931, -1.96], [-9.802, 6.931, -1.96], [-1.96, 1.386, -1.96], [-5.881, 8.317, 0.0], [-5.881, 2.772, 0.0], [1.96, 2.772, 0.0], [-1.96, 2.772, 0.0], [-7.841, 4.158, 0.0], [-3.921, 4.158, 0.0], [-7.841, 9.703, 0.0], [0.0, 4.158, 0.0], [-7.841, 5.545, 1.96], [-3.921, 5.545, 1.96], [0.0, 0.0, 1.96], [0.0, 5.545, 1.96], [-5.881, 6.931, 1.96], [-1.96, 6.931, 1.96], [-9.802, 6.931, 1.96], [-1.96, 1.386, 1.96], [-5.881, 8.317, 3.921], [-5.881, 2.772, 3.921], [1.96, 2.772, 3.921], [-1.96, 2.772, 3.921], [-7.841, 4.158, 3.921], [-3.921, 4.158, 3.921], [-7.841, 9.703, 3.921], [0.0, 4.158, 3.921], [-7.867, 5.542, 5.892], [-3.905, 5.542, 5.882], [-0.008, -0.0, 5.852], [0.004, 5.563, 5.901], [-5.884, 6.904, 5.868], [-1.958, 6.949, 5.894], [-9.824, 6.94, 5.909], [-1.946, 1.4, 5.9], [-7.882, 9.61, 7.722], [-3.875, 4.1, 7.812], [-7.896, 4.157, 7.86], [-1.987, 8.358, 7.85], [-1.874, 2.774, 7.887], [-5.898, 8.272, 7.833], [0.028, 4.229, 7.906], [1.888, 2.738, 7.92], [-7.82, 10.923, 9.682], [-3.884, 5.464, 9.771], [-5.882, 6.839, 9.74], [-1.947, 7.0, 9.806], [-7.94, 5.593, 9.796], [0.051, 5.678, 9.863], [-1.879, 1.473, 9.911], [-9.824, 7.08, 10.038], [-7.911, 9.022, 11.389], [-4.141, 7.51, 11.88], [-1.787, 3.162, 11.929], [-3.964, 4.563, 12.009], [-8.628, 4.797, 11.939], [-1.557, 7.933, 12.09], [-0.054, 0.745, 12.166], [-6.812, 6.768, 12.164], [-0.071, 4.971, 12.122], [2.162, 4.153, 12.99], [-6.473, 4.375, 13.734], [-2.202, 5.825, 13.888], [-3.495, 2.523, 13.985], [-9.03, 6.977, 13.736], [-6.358, 9.281, 13.794], [-0.095, 3.054, 14.139], [2.306, 6.066, 14.473], [-4.312, 7.498, 14.579], [-6.637, 6.818, 15.211], [-11.054, 6.052, 15.277], [2.747, 3.801, 15.432], [-4.349, 5.017, 15.649], [0.042, 5.874, 15.741], [-2.102, 8.089, 15.795], [-8.535, 4.665, 15.74], [-1.895, 3.635, 15.977], [-2.067, 5.741, 17.546], [-4.552, 7.684, 17.385], [-6.946, 9.684, 17.321], [2.461, 6.397, 17.26], [-3.989, 2.852, 17.528], [-6.419, 4.948, 17.462], [-8.861, 6.992, 17.21], [0.534, 3.563, 17.358], [0.313, 5.965, 19.481], [-2.323, 8.079, 19.552], [-8.691, 4.617, 19.437], [-11.074, 6.641, 19.401], [-1.683, 3.181, 19.405], [-4.297, 5.331, 19.561], [-6.733, 7.417, 19.57], [-9.088, 9.456, 19.459], [2.536, 6.422, 21.348], [-3.8, 2.882, 21.166], [-6.638, 5.124, 21.313], [-8.981, 6.968, 21.199], [0.481, 3.385, 21.159], [-1.923, 5.444, 21.068], [-4.652, 8.025, 21.385], [-6.924, 9.965, 21.261], [0.181, 5.944, 22.837], [-2.224, 8.143, 22.673], [-8.762, 4.735, 23.168], [-10.994, 6.711, 23.189], [-1.672, 3.26, 22.975], [-4.18, 5.427, 22.725], [-6.832, 7.468, 23.143], [-9.124, 9.429, 22.952], [2.231, 6.362, 24.863], [-4.079, 2.948, 24.734], [-6.265, 4.963, 24.876], [-8.928, 6.858, 25.774], [0.518, 3.654, 25.24], [-2.007, 5.736, 25.019], [-4.191, 7.796, 24.817], [-7.198, 9.843, 25.368]]}, "structure_relaxed_in_r2scan": {"lattice_angstrom": [[3.921, 5.545, 0.0], [-11.762, 5.545, 0.0], [2.807, -1.635, 41.862]], "species": ["Pd", "Pd", "Pd", "Pd", "Pd", "Pd", "Pd", "Zr", "Si", "Si", "Si", "Si", "Ge", "Si", "Zr", "Zr", "Pd", "Zr", "Zr", "Zr", "Zr", "Si", "Ge", "Zr", "Zr", "Ge", "Ge", "Si", "Si", "Ge", "Ge", "Zr", "Ge", "Ge", "Ge", "Si", "Ge", "Si", "Si", "Ge", "Si", "Si", "Si", "Si", "Si", "Ge", "Ge", "Ge", "Ge", "Si", "Si", "Si", "Si", "Ge", "Ge", "Ge", "Ge", "Si", "Si", "Si", "Si", "Ge", "Ge", "Ge", "Ge", "Si", "Si", "Si", "Si", "Ge", "Ge", "Ge", "Ge", "Si", "Si", "Si", "Si", "Ge", "Ge", "Ge", "Ge", "Si", "Si", "Si", "Si", "Ge", "Ge", "Ge", "Ge", "Si", "Si", "Si", "Si", "Ge", "Ge", "Ge", "Ge", "Ge", "Ge", "Ge", "Si", "Si", "Si", "Ge", "Si", "Si", "Si", "Ge", "Ge", "Si", "Si", "Ge", "Ge", "Ge", "Zr", "Si", "Ge", "Ge", "Si", "Zr", "Pd", "Ge", "Si", "Zr", "Zr", "Zr", "Zr", "Zr", "Zr", "Si", "Si", "Pd", "Pd", "Pd", "Pd", "Pd", "Pd", "Pd", "Pd", "Zr", "Zr", "Zr", "Zr", "Zr", "Zr", "Zr", "Zr", "Zr", "Zr", "Zr", "Zr", "Zr", "Zr", "Zr", "Zr", "Pd", "Pd", "Pd", "Pd", "Pd", "Pd", "Pd", "Pd", "Zr", "Zr", "Zr", "Zr", "Zr", "Zr", "Zr", "Zr", "Zr", "Zr", "Zr", "Zr", "Zr", "Zr", "Zr", "Zr"], "cartesian_positions_angstrom": [[2.668, 3.503, -15.556], [-2.615, 2.982, -15.142], [-2.714, 7.882, -15.29], [-0.596, 6.204, -14.494], [-6.904, 7.249, -15.044], [0.608, 0.46, -15.131], [-4.854, 4.933, -15.516], [-8.322, 4.574, -14.268], [-9.218, 7.112, -14.166], [-3.086, 5.721, -13.826], [-5.829, 5.695, -13.444], [-1.246, 1.383, -13.863], [0.998, 4.362, -13.855], [-5.794, 8.203, -13.085], [-4.647, 3.204, -13.164], [-8.019, 9.789, -13.099], [-3.503, 7.873, -12.619], [-1.408, 3.818, -12.638], [0.844, 1.566, -12.08], [-7.702, 6.877, -11.856], [-4.326, 5.621, -11.037], [-6.783, 4.378, -11.649], [-1.609, 6.521, -11.757], [1.2, 5.951, -11.68], [-5.562, 9.58, -10.703], [2.507, 3.397, -10.79], [-3.208, 3.132, -10.797], [0.118, 3.59, -10.464], [3.598, 5.488, -10.21], [-6.206, 6.902, -9.532], [-8.705, 6.33, -9.309], [-1.507, 5.342, -9.26], [-4.009, 4.425, -8.038], [0.957, 6.772, -9.16], [-7.766, 4.124, -8.028], [-5.734, 2.596, -8.16], [-7.838, 9.87, -7.943], [2.246, 2.553, -7.828], [-5.89, 8.426, -7.762], [0.14, 3.73, -7.841], [-2.111, 2.807, -7.654], [-7.807, 5.447, -5.942], [-3.944, 5.588, -5.907], [0.014, 0.051, -5.886], [-0.03, 5.459, -5.962], [-5.918, 6.945, -5.858], [-1.958, 6.983, -5.975], [-9.722, 6.879, -5.801], [-2.006, 1.344, -5.788], [-5.881, 8.317, -3.921], [-5.881, 2.772, -3.921], [1.96, 2.772, -3.921], [-1.96, 2.772, -3.921], [-7.841, 4.158, -3.921], [-3.921, 4.158, -3.921], [-7.841, 9.703, -3.921], [0.0, 4.158, -3.921], [-7.841, 5.545, -1.96], [-3.921, 5.545, -1.96], [0.0, 0.0, -1.96], [0.0, 5.545, -1.96], [-5.881, 6.931, -1.96], [-1.96, 6.931, -1.96], [-9.802, 6.931, -1.96], [-1.96, 1.386, -1.96], [-5.881, 8.317, 0.0], [-5.881, 2.772, 0.0], [1.96, 2.772, 0.0], [-1.96, 2.772, 0.0], [-7.841, 4.158, 0.0], [-3.921, 4.158, 0.0], [-7.841, 9.703, 0.0], [0.0, 4.158, 0.0], [-7.841, 5.545, 1.96], [-3.921, 5.545, 1.96], [0.0, 0.0, 1.96], [0.0, 5.545, 1.96], [-5.881, 6.931, 1.96], [-1.96, 6.931, 1.96], [-9.802, 6.931, 1.96], [-1.96, 1.386, 1.96], [-5.881, 8.317, 3.921], [-5.881, 2.772, 3.921], [1.96, 2.772, 3.921], [-1.96, 2.772, 3.921], [-7.841, 4.158, 3.921], [-3.921, 4.158, 3.921], [-7.841, 9.703, 3.921], [0.0, 4.158, 3.921], [-7.872, 5.537, 5.874], [-3.908, 5.55, 5.866], [-0.011, -0.017, 5.858], [0.018, 5.547, 5.903], [-5.892, 6.902, 5.867], [-1.944, 6.934, 5.884], [-9.831, 6.936, 5.925], [-1.941, 1.393, 5.884], [-7.888, 9.574, 7.725], [-3.876, 4.115, 7.782], [-7.902, 4.118, 7.79], [-1.98, 8.356, 7.818], [-1.878, 2.784, 7.846], [-5.898, 8.24, 7.836], [0.043, 4.207, 7.904], [1.895, 2.686, 7.986], [-7.822, 10.912, 9.663], [-3.872, 5.495, 9.718], [-5.926, 6.82, 9.768], [-1.926, 7.037, 9.809], [-7.918, 5.49, 9.731], [0.044, 5.693, 9.832], [-1.88, 1.48, 9.85], [-9.811, 6.946, 10.12], [-7.833, 9.193, 11.466], [-4.028, 7.471, 11.813], [-1.77, 3.215, 11.893], [-3.837, 4.512, 11.93], [-8.238, 4.711, 11.955], [-1.491, 7.874, 12.152], [-0.239, 0.851, 12.112], [-6.677, 6.946, 12.227], [-0.089, 5.039, 12.12], [2.12, 4.195, 12.937], [-6.137, 4.605, 13.745], [-2.188, 5.856, 13.889], [-3.38, 2.458, 14.007], [-9.055, 7.045, 13.484], [-6.216, 9.379, 13.727], [-0.094, 3.108, 14.117], [2.382, 6.028, 14.53], [-4.369, 7.449, 14.507], [-6.709, 6.972, 15.242], [-10.95, 6.089, 15.171], [2.95, 3.757, 15.318], [-4.326, 5.2, 15.765], [0.023, 5.939, 15.807], [-2.209, 8.261, 15.772], [-8.448, 4.666, 15.704], [-1.876, 3.722, 15.997], [-2.062, 5.826, 17.547], [-4.572, 7.778, 17.36], [-6.962, 9.806, 17.335], [2.522, 6.512, 17.213], [-3.996, 2.919, 17.453], [-6.438, 5.02, 17.474], [-8.896, 7.02, 17.137], [0.588, 3.674, 17.278], [0.324, 6.075, 19.414], [-2.315, 8.152, 19.508], [-8.683, 4.684, 19.412], [-11.062, 6.752, 19.397], [-1.647, 3.269, 19.364], [-4.285, 5.38, 19.517], [-6.78, 7.484, 19.533], [-9.142, 9.549, 19.421], [2.552, 6.474, 21.384], [-3.789, 2.956, 21.097], [-6.642, 5.215, 21.289], [-8.993, 7.022, 21.235], [0.476, 3.434, 21.246], [-1.912, 5.488, 21.044], [-4.712, 8.033, 21.363], [-6.942, 10.023, 21.096], [0.21, 5.995, 22.768], [-2.251, 8.185, 22.581], [-8.797, 4.75, 23.143], [-11.004, 6.734, 23.224], [-1.704, 3.29, 22.944], [-4.2, 5.499, 22.666], [-6.819, 7.516, 23.153], [-9.06, 9.479, 23.013], [2.238, 6.408, 24.908], [-4.115, 2.969, 24.66], [-6.287, 4.99, 24.831], [-8.941, 7.004, 25.639], [0.483, 3.704, 25.15], [-2.017, 5.79, 24.852], [-4.2, 7.86, 24.829], [-7.146, 9.871, 25.429]]}}, {"contact_face": "(101)", "contact_strains_percent": [-1.9, -5.9], "area_angstrom2": 87.0, "formula": "Ge49Pd20Si48Zr43", "electron_barrier_eV": 0.6, "hole_barrier_eV": 0.44, "interface_energy_J_per_m2": -0.15, "rough_electron_barriers_at_the_semiconductors_upper_and_lower_faces_from_the_field_in_its_middle_eV": [0.75, 0.45], "depth_of_the_deepest_atom_whose_bonding_differs_from_the_bulks_angstrom": 4.2, "k_mesh": [4, 4, 1], "largest_force_eV_per_angstrom": 0.107, "relaxation_settled": true, "thickest_mixed_layer_angstrom": 3.5, "contact_atoms": 63, "contact_atoms_over_3.6_angstrom_from_the_semiconductors": 26, "structure_from_the_learned_potential": {"lattice_angstrom": [[7.841, 5.545, 0.0], [-7.841, 5.545, 0.0], [1.348, -2.789, 37.058]], "species": ["Zr", "Zr", "Zr", "Zr", "Zr", "Pd", "Pd", "Si", "Pd", "Pd", "Zr", "Zr", "Ge", "Zr", "Zr", "Ge", "Ge", "Si", "Zr", "Pd", "Si", "Ge", "Zr", "Zr", "Ge", "Ge", "Ge", "Si", "Si", "Si", "Ge", "Si", "Ge", "Si", "Si", "Ge", "Ge", "Si", "Si", "Si", "Si", "Ge", "Ge", "Ge", "Ge", "Si", "Si", "Si", "Si", "Ge", "Ge", "Ge", "Ge", "Si", "Si", "Si", "Si", "Ge", "Ge", "Ge", "Ge", "Si", "Si", "Si", "Si", "Ge", "Ge", "Ge", "Ge", "Si", "Si", "Si", "Si", "Ge", "Ge", "Ge", "Ge", "Si", "Si", "Si", "Si", "Ge", "Ge", "Ge", "Ge", "Si", "Si", "Si", "Si", "Ge", "Ge", "Ge", "Ge", "Si", "Ge", "Ge", "Si", "Si", "Ge", "Ge", "Si", "Si", "Ge", "Si", "Si", "Ge", "Zr", "Zr", "Si", "Zr", "Ge", "Zr", "Ge", "Ge", "Zr", "Si", "Si", "Zr", "Ge", "Si", "Pd", "Pd", "Pd", "Pd", "Pd", "Zr", "Zr", "Zr", "Zr", "Zr", "Zr", "Zr", "Zr", "Zr", "Zr", "Pd", "Pd", "Pd", "Pd", "Pd", "Zr", "Zr", "Zr", "Zr", "Zr", "Zr", "Zr", "Zr", "Zr", "Zr", "Pd", "Pd", "Pd", "Pd", "Pd", "Zr", "Zr", "Zr", "Zr", "Zr"], "cartesian_positions_angstrom": [[3.06, 1.945, -14.671], [4.536, 7.57, -14.704], [-0.075, 1.896, -14.604], [1.312, 7.588, -14.577], [-1.685, 7.636, -14.548], [-1.54, 4.038, -13.537], [1.572, 4.095, -13.418], [-0.254, 10.183, -13.598], [4.703, 4.491, -13.719], [-5.286, 4.163, -13.385], [2.955, 6.329, -12.287], [1.582, 0.82, -11.992], [3.539, 3.01, -12.067], [-0.12, 6.115, -12.046], [-3.17, 5.981, -12.366], [-0.044, 3.014, -11.804], [-3.455, 3.135, -12.042], [0.987, 8.715, -11.763], [6.116, 6.402, -12.04], [-1.6, 8.758, -11.714], [4.488, 4.792, -10.579], [-0.139, 10.489, -10.213], [1.812, 4.108, -10.142], [-1.829, 4.095, -10.08], [1.974, 7.039, -9.866], [-6.158, 6.786, -9.357], [-2.069, 7.088, -9.918], [-0.044, 5.907, -9.251], [-4.12, 5.668, -9.83], [-1.958, 2.534, -7.991], [3.991, 4.233, -8.028], [2.011, 2.822, -7.68], [-0.022, 9.649, -7.888], [1.967, 8.327, -7.867], [-1.983, 8.278, -7.84], [-0.058, 4.085, -7.672], [-3.876, 4.117, -7.885], [-3.899, 5.505, -5.91], [-0.004, -0.023, -5.934], [-0.009, 5.587, -5.83], [3.916, 5.524, -5.954], [1.976, 6.937, -5.898], [-1.985, 6.926, -5.867], [5.875, 6.91, -5.895], [-5.857, 6.886, -5.817], [-1.96, 8.317, -3.921], [1.96, 2.772, -3.921], [1.96, 8.317, -3.921], [-1.96, 2.772, -3.921], [-3.921, 4.158, -3.921], [0.0, 9.703, -3.921], [0.0, 4.158, -3.921], [3.921, 4.158, -3.921], [0.0, 0.0, -1.96], [3.921, 5.545, -1.96], [-3.921, 5.545, -1.96], [0.0, 5.545, -1.96], [-1.96, 6.931, -1.96], [-5.881, 6.931, -1.96], [1.96, 6.931, -1.96], [5.881, 6.931, -1.96], [1.96, 2.772, 0.0], [-1.96, 2.772, 0.0], [-1.96, 8.317, 0.0], [1.96, 8.317, 0.0], [0.0, 9.703, 0.0], [3.921, 4.158, 0.0], [-3.921, 4.158, 0.0], [0.0, 4.158, 0.0], [3.921, 5.545, 1.96], [0.0, 5.545, 1.96], [-7.841, 5.545, 1.96], [-3.921, 5.545, 1.96], [-5.881, 6.931, 1.96], [5.881, 6.931, 1.96], [-1.96, 6.931, 1.96], [1.96, 6.931, 1.96], [-1.96, 2.772, 3.921], [1.96, 8.317, 3.921], [1.96, 2.772, 3.921], [-1.96, 8.317, 3.921], [3.921, 4.158, 3.921], [0.0, 4.158, 3.921], [0.0, 9.703, 3.921], [-3.921, 4.158, 3.921], [-0.03, 5.599, 5.858], [-3.887, 5.531, 5.911], [3.89, 5.542, 5.872], [0.023, -0.068, 5.929], [5.893, 6.822, 5.771], [1.955, 6.956, 5.894], [-5.872, 6.896, 5.876], [-1.976, 6.989, 5.965], [-1.972, 2.678, 7.648], [3.973, 4.085, 7.792], [-0.082, 4.205, 7.773], [2.051, 8.355, 7.844], [1.911, 2.805, 7.804], [0.002, 9.61, 7.905], [-3.877, 4.265, 7.946], [-1.962, 8.166, 8.136], [-1.797, 1.361, 9.641], [2.128, 7.015, 9.798], [-7.576, 5.542, 9.79], [4.042, 5.454, 9.8], [2.071, 1.571, 9.886], [-1.987, 4.095, 9.968], [1.302, 4.319, 10.192], [-0.709, 6.412, 10.497], [-3.131, 7.581, 10.741], [5.884, 4.673, 11.662], [4.301, 7.415, 11.776], [-3.847, 4.816, 11.804], [0.966, 10.018, 11.887], [-0.22, 1.743, 11.916], [3.244, 4.935, 12.084], [-0.498, 4.668, 12.255], [1.167, 7.012, 12.373], [2.632, 1.743, 12.682], [-1.578, 7.128, 12.929], [1.446, 3.892, 13.328], [4.475, 3.369, 13.449], [-2.15, 3.498, 13.429], [2.793, 9.056, 13.646], [-0.387, 9.056, 13.789], [5.868, 5.866, 14.349], [-3.465, 5.871, 14.465], [-6.658, 5.857, 14.466], [2.874, 5.903, 14.712], [-0.298, 5.772, 14.845], [1.226, 8.213, 15.83], [-3.472, 2.69, 15.774], [-1.947, 8.169, 15.826], [-0.373, 2.676, 15.565], [2.772, 2.69, 15.683], [1.254, 4.707, 16.956], [4.384, 4.806, 16.764], [-1.962, 4.791, 16.835], [-0.416, 10.408, 16.565], [-5.07, 4.881, 16.609], [1.188, 1.304, 17.946], [-3.525, 6.815, 18.021], [5.944, 6.827, 17.981], [-0.355, 6.825, 18.071], [2.8, 6.823, 18.047], [1.243, 9.335, 18.954], [-3.482, 3.714, 19.038], [-1.918, 9.302, 18.987], [-0.38, 3.678, 19.07], [2.792, 3.673, 19.057], [1.202, 5.682, 20.207], [4.314, 5.769, 20.247], [-1.923, 5.792, 20.285], [7.555, 5.797, 20.281], [-5.059, 5.809, 20.281], [1.219, 2.367, 21.421], [-3.503, 7.947, 21.346], [-1.922, 2.318, 21.379], [-0.323, 7.968, 21.172], [2.774, 7.888, 21.274]]}, "structure_relaxed_in_r2scan": {"lattice_angstrom": [[7.841, 5.545, 0.0], [-7.841, 5.545, 0.0], [1.335, -2.932, 37.018]], "species": ["Zr", "Zr", "Zr", "Zr", "Zr", "Pd", "Pd", "Si", "Pd", "Pd", "Zr", "Zr", "Ge", "Zr", "Zr", "Ge", "Ge", "Si", "Zr", "Pd", "Si", "Ge", "Zr", "Zr", "Ge", "Ge", "Ge", "Si", "Si", "Si", "Ge", "Si", "Ge", "Si", "Si", "Ge", "Ge", "Si", "Si", "Si", "Si", "Ge", "Ge", "Ge", "Ge", "Si", "Si", "Si", "Si", "Ge", "Ge", "Ge", "Ge", "Si", "Si", "Si", "Si", "Ge", "Ge", "Ge", "Ge", "Si", "Si", "Si", "Si", "Ge", "Ge", "Ge", "Ge", "Si", "Si", "Si", "Si", "Ge", "Ge", "Ge", "Ge", "Si", "Si", "Si", "Si", "Ge", "Ge", "Ge", "Ge", "Si", "Si", "Si", "Si", "Ge", "Ge", "Ge", "Ge", "Si", "Ge", "Ge", "Si", "Si", "Ge", "Ge", "Si", "Si", "Ge", "Si", "Si", "Ge", "Zr", "Zr", "Si", "Zr", "Ge", "Zr", "Ge", "Ge", "Zr", "Si", "Si", "Zr", "Ge", "Si", "Pd", "Pd", "Pd", "Pd", "Pd", "Zr", "Zr", "Zr", "Zr", "Zr", "Zr", "Zr", "Zr", "Zr", "Zr", "Pd", "Pd", "Pd", "Pd", "Pd", "Zr", "Zr", "Zr", "Zr", "Zr", "Zr", "Zr", "Zr", "Zr", "Zr", "Pd", "Pd", "Pd", "Pd", "Pd", "Zr", "Zr", "Zr", "Zr", "Zr"], "cartesian_positions_angstrom": [[3.045, 1.894, -14.646], [4.565, 7.549, -14.713], [-0.086, 1.883, -14.593], [1.326, 7.609, -14.564], [-1.687, 7.59, -14.545], [-1.432, 4.126, -13.667], [1.58, 4.107, -13.501], [-0.129, 10.195, -13.574], [4.587, 4.441, -13.722], [-5.285, 4.176, -13.418], [2.955, 6.329, -12.3], [1.566, 0.775, -11.903], [3.521, 2.909, -12.021], [-0.094, 6.103, -12.035], [-3.173, 5.893, -12.362], [-0.071, 2.975, -11.847], [-3.334, 3.104, -12.118], [0.976, 8.715, -11.738], [6.106, 6.322, -12.049], [-1.616, 8.696, -11.759], [4.444, 4.762, -10.582], [-0.129, 10.442, -10.217], [1.802, 4.082, -10.156], [-1.805, 4.07, -10.085], [2.016, 6.979, -9.831], [-6.105, 6.814, -9.326], [-2.053, 7.052, -9.901], [-0.02, 5.87, -9.238], [-4.106, 5.638, -9.823], [-1.974, 2.499, -7.988], [3.986, 4.246, -8.032], [2.022, 2.821, -7.634], [-0.025, 9.66, -7.879], [1.968, 8.332, -7.866], [-1.996, 8.281, -7.84], [-0.078, 4.059, -7.658], [-3.869, 4.13, -7.881], [-3.896, 5.504, -5.904], [-0.02, -0.013, -5.922], [-0.002, 5.584, -5.832], [3.912, 5.524, -5.945], [1.977, 6.942, -5.9], [-1.982, 6.926, -5.872], [5.86, 6.915, -5.877], [-5.866, 6.872, -5.792], [-1.96, 8.317, -3.921], [1.96, 2.772, -3.921], [1.96, 8.317, -3.921], [-1.96, 2.772, -3.921], [-3.921, 4.158, -3.921], [0.0, 9.703, -3.921], [0.0, 4.158, -3.921], [3.921, 4.158, -3.921], [0.0, 0.0, -1.96], [3.921, 5.545, -1.96], [-3.921, 5.545, -1.96], [0.0, 5.545, -1.96], [-1.96, 6.931, -1.96], [-5.881, 6.931, -1.96], [1.96, 6.931, -1.96], [5.881, 6.931, -1.96], [1.96, 2.772, 0.0], [-1.96, 2.772, 0.0], [-1.96, 8.317, 0.0], [1.96, 8.317, 0.0], [0.0, 9.703, 0.0], [3.921, 4.158, 0.0], [-3.921, 4.158, 0.0], [0.0, 4.158, 0.0], [3.921, 5.545, 1.96], [0.0, 5.545, 1.96], [-7.841, 5.545, 1.96], [-3.921, 5.545, 1.96], [-5.881, 6.931, 1.96], [5.881, 6.931, 1.96], [-1.96, 6.931, 1.96], [1.96, 6.931, 1.96], [-1.96, 2.772, 3.921], [1.96, 8.317, 3.921], [1.96, 2.772, 3.921], [-1.96, 8.317, 3.921], [3.921, 4.158, 3.921], [0.0, 4.158, 3.921], [0.0, 9.703, 3.921], [-3.921, 4.158, 3.921], [-0.019, 5.593, 5.861], [-3.865, 5.514, 5.903], [3.87, 5.555, 5.862], [0.021, -0.054, 5.916], [5.882, 6.808, 5.751], [1.947, 6.969, 5.894], [-5.847, 6.875, 5.856], [-1.97, 6.995, 5.967], [-1.969, 2.675, 7.608], [3.97, 4.142, 7.8], [-0.032, 4.111, 7.707], [2.03, 8.378, 7.843], [1.965, 2.786, 7.774], [-0.03, 9.634, 7.89], [-3.883, 4.279, 7.953], [-1.998, 8.192, 8.134], [-1.785, 1.449, 9.632], [2.09, 7.069, 9.825], [-7.547, 5.578, 9.769], [4.056, 5.525, 9.822], [2.188, 1.529, 9.844], [-1.874, 4.197, 9.855], [1.335, 4.293, 10.198], [-0.527, 6.414, 10.391], [-2.974, 7.549, 10.776], [5.836, 4.778, 11.669], [4.267, 7.517, 11.766], [-3.574, 4.898, 11.816], [0.923, 10.092, 11.901], [-0.192, 1.819, 11.845], [3.204, 5.044, 12.093], [-0.467, 4.713, 12.242], [1.098, 7.116, 12.392], [2.651, 1.801, 12.613], [-1.606, 7.222, 13.034], [1.462, 3.894, 13.347], [4.439, 3.461, 13.487], [-2.069, 3.485, 13.472], [2.842, 9.103, 13.612], [-0.436, 9.184, 13.839], [5.858, 5.972, 14.36], [-3.49, 5.938, 14.452], [-6.657, 5.909, 14.432], [2.821, 5.986, 14.716], [-0.274, 5.806, 14.857], [1.219, 8.272, 15.84], [-3.46, 2.719, 15.8], [-1.949, 8.172, 15.878], [-0.354, 2.689, 15.623], [2.761, 2.728, 15.71], [1.191, 4.706, 17.014], [4.41, 4.844, 16.658], [-1.97, 4.831, 16.806], [-0.426, 10.444, 16.49], [-5.048, 4.899, 16.529], [1.189, 1.252, 17.943], [-3.533, 6.746, 18.06], [5.929, 6.75, 18.019], [-0.337, 6.814, 18.112], [2.778, 6.814, 18.04], [1.224, 9.361, 18.915], [-3.494, 3.694, 18.992], [-1.908, 9.257, 18.96], [-0.418, 3.633, 19.006], [2.818, 3.654, 18.961], [1.176, 5.488, 20.206], [4.287, 5.648, 20.252], [-1.925, 5.705, 20.356], [7.571, 5.704, 20.354], [-5.047, 5.7, 20.394], [1.225, 2.317, 21.301], [-3.503, 7.859, 21.268], [-1.942, 2.192, 21.29], [-0.297, 7.831, 21.171], [2.739, 7.796, 21.162]]}}, {"contact_face": "(001)", "contact_strains_percent": [1.8, -4.0], "area_angstrom2": 65.2, "formula": "Ge39Pd19Si36Zr39", "electron_barrier_eV": 0.53, "hole_barrier_eV": 0.5, "interface_energy_J_per_m2": 0.03, "depth_of_the_deepest_atom_whose_bonding_differs_from_the_bulks_angstrom": 3.9, "k_mesh": [4, 4, 1], "largest_force_eV_per_angstrom": 0.087, "relaxation_settled": true, "thickest_mixed_layer_angstrom": 2.1, "contact_atoms": 58, "contact_atoms_over_3.6_angstrom_from_the_semiconductors": 36, "structure_from_the_learned_potential": {"lattice_angstrom": [[3.921, 5.545, 0.0], [-7.841, 5.545, 0.0], [-4.114, -0.38, 41.33]], "species": ["Pd", "Pd", "Pd", "Pd", "Pd", "Pd", "Zr", "Zr", "Zr", "Zr", "Zr", "Zr", "Ge", "Ge", "Ge", "Ge", "Si", "Si", "Ge", "Zr", "Si", "Ge", "Zr", "Si", "Si", "Si", "Ge", "Ge", "Ge", "Si", "Si", "Si", "Ge", "Ge", "Ge", "Si", "Si", "Si", "Ge", "Ge", "Ge", "Si", "Si", "Si", "Ge", "Ge", "Ge", "Si", "Si", "Si", "Ge", "Ge", "Ge", "Si", "Si", "Si", "Ge", "Ge", "Ge", "Si", "Si", "Si", "Ge", "Ge", "Ge", "Si", "Si", "Si", "Ge", "Ge", "Ge", "Si", "Ge", "Ge", "Ge", "Si", "Si", "Ge", "Si", "Si", "Ge", "Ge", "Si", "Zr", "Ge", "Si", "Ge", "Ge", "Si", "Pd", "Si", "Zr", "Zr", "Zr", "Zr", "Zr", "Zr", "Pd", "Pd", "Pd", "Pd", "Pd", "Pd", "Zr", "Zr", "Zr", "Zr", "Zr", "Zr", "Zr", "Zr", "Zr", "Zr", "Zr", "Zr", "Pd", "Pd", "Pd", "Pd", "Pd", "Pd", "Zr", "Zr", "Zr", "Zr", "Zr", "Zr", "Zr", "Zr", "Zr", "Zr", "Zr", "Zr"], "cartesian_positions_angstrom": [[-3.687, 4.524, -14.782], [0.858, 4.98, -14.719], [-1.57, 6.748, -14.737], [-6.11, 6.041, -14.508], [-0.636, 2.265, -14.344], [-4.25, 9.026, -14.181], [-1.668, 8.856, -13.117], [-1.623, 4.48, -13.098], [0.863, 6.751, -12.655], [-4.294, 6.23, -12.261], [-3.752, 11.511, -12.177], [1.396, 3.387, -12.426], [-3.878, 8.855, -11.472], [-3.546, 3.635, -11.337], [-1.833, 6.721, -11.142], [-1.259, 2.606, -10.863], [-0.26, 4.876, -10.767], [1.982, 5.317, -10.63], [-5.996, 7.225, -10.09], [-1.8, 9.878, -9.899], [-3.668, 6.2, -9.427], [3.647, 6.122, -9.098], [0.166, 7.182, -9.265], [-2.354, 7.729, -8.168], [-1.684, 2.804, -7.984], [-5.918, 8.434, -7.946], [0.065, 4.438, -7.965], [-3.777, 4.246, -7.921], [-3.85, 9.618, -7.751], [-3.935, 5.512, -5.886], [-7.811, 5.534, -5.854], [0.016, 5.596, -5.877], [-1.991, 6.919, -5.884], [-5.881, 6.966, -5.949], [2.008, 6.983, -5.916], [-1.96, 8.317, -3.921], [-5.881, 8.317, -3.921], [-1.96, 2.772, -3.921], [-3.921, 4.158, -3.921], [-3.921, 9.703, -3.921], [0.0, 4.158, -3.921], [-3.921, 5.545, -1.96], [0.0, 0.0, -1.96], [0.0, 5.545, -1.96], [-1.96, 6.931, -1.96], [-5.881, 6.931, -1.96], [1.96, 6.931, -1.96], [-1.96, 8.317, 0.0], [-5.881, 8.317, 0.0], [-1.96, 2.772, 0.0], [-3.921, 4.158, 0.0], [-3.921, 9.703, 0.0], [0.0, 4.158, 0.0], [-3.921, 5.545, 1.96], [-7.841, 5.545, 1.96], [0.0, 5.545, 1.96], [-1.96, 6.931, 1.96], [-5.881, 6.931, 1.96], [1.96, 6.931, 1.96], [-1.96, 8.317, 3.921], [1.96, 2.772, 3.921], [-1.96, 2.772, 3.921], [-3.921, 4.158, 3.921], [-3.921, 9.703, 3.921], [0.0, 4.158, 3.921], [-3.934, 5.561, 5.878], [-7.844, 5.522, 5.898], [0.003, 5.539, 5.906], [-1.957, 6.932, 5.899], [-5.898, 6.928, 5.876], [1.966, 6.923, 5.868], [-1.952, 2.831, 7.772], [-3.937, 9.631, 7.853], [-3.932, 4.153, 7.821], [0.026, 4.186, 7.898], [-1.946, 8.276, 7.905], [-5.91, 8.261, 7.867], [-2.007, 1.482, 9.714], [3.824, 5.559, 9.757], [-3.911, 5.46, 9.839], [-1.933, 6.88, 9.886], [-5.941, 6.852, 9.828], [0.061, 5.496, 9.975], [-4.101, 8.09, 11.414], [0.581, 3.571, 11.579], [-1.866, 2.793, 11.79], [3.611, 5.148, 12.091], [-3.719, 4.563, 12.047], [-1.569, 7.339, 12.457], [0.95, 6.114, 12.384], [-6.017, 6.719, 12.892], [-1.059, 4.825, 13.686], [-2.274, 9.659, 13.762], [2.069, 3.707, 13.919], [-0.62, 1.499, 13.963], [-3.647, 6.558, 14.106], [-3.461, 2.78, 14.126], [1.066, 5.831, 15.433], [-5.996, 6.865, 15.603], [-1.455, 7.329, 15.747], [-3.857, 9.127, 15.931], [-2.87, 4.779, 16.027], [-0.447, 3.223, 15.946], [-0.764, 5.318, 17.655], [1.746, 3.449, 17.524], [-3.528, 7.02, 17.551], [-2.795, 2.399, 17.47], [-0.283, 0.579, 17.306], [-5.403, 4.287, 17.206], [-3.203, 4.736, 19.5], [-0.508, 2.884, 19.55], [-5.814, 6.538, 19.479], [-1.193, 7.628, 19.575], [1.51, 5.725, 19.683], [-3.751, 9.412, 19.499], [-5.378, 4.353, 21.425], [-2.816, 2.571, 21.313], [-0.08, 0.638, 21.398], [-3.519, 7.028, 21.169], [-0.948, 5.243, 21.145], [1.828, 3.288, 21.236], [-3.081, 4.811, 23.078], [-0.498, 3.008, 22.942], [-5.67, 6.649, 23.053], [-1.176, 7.467, 23.003], [1.429, 5.711, 22.992], [-3.784, 9.374, 23.002], [-5.403, 4.222, 24.946], [-2.728, 2.421, 25.094], [-0.184, 0.775, 25.06], [-3.401, 7.142, 25.27], [-0.817, 5.207, 25.272], [1.75, 3.43, 25.015]]}, "structure_relaxed_in_r2scan": {"lattice_angstrom": [[3.921, 5.545, 0.0], [-7.841, 5.545, 0.0], [-4.017, -0.323, 41.125]], "species": ["Pd", "Pd", "Pd", "Pd", "Pd", "Pd", "Zr", "Zr", "Zr", "Zr", "Zr", "Zr", "Ge", "Ge", "Ge", "Ge", "Si", "Si", "Ge", "Zr", "Si", "Ge", "Zr", "Si", "Si", "Si", "Ge", "Ge", "Ge", "Si", "Si", "Si", "Ge", "Ge", "Ge", "Si", "Si", "Si", "Ge", "Ge", "Ge", "Si", "Si", "Si", "Ge", "Ge", "Ge", "Si", "Si", "Si", "Ge", "Ge", "Ge", "Si", "Si", "Si", "Ge", "Ge", "Ge", "Si", "Si", "Si", "Ge", "Ge", "Ge", "Si", "Si", "Si", "Ge", "Ge", "Ge", "Si", "Ge", "Ge", "Ge", "Si", "Si", "Ge", "Si", "Si", "Ge", "Ge", "Si", "Zr", "Ge", "Si", "Ge", "Ge", "Si", "Pd", "Si", "Zr", "Zr", "Zr", "Zr", "Zr", "Zr", "Pd", "Pd", "Pd", "Pd", "Pd", "Pd", "Zr", "Zr", "Zr", "Zr", "Zr", "Zr", "Zr", "Zr", "Zr", "Zr", "Zr", "Zr", "Pd", "Pd", "Pd", "Pd", "Pd", "Pd", "Zr", "Zr", "Zr", "Zr", "Zr", "Zr", "Zr", "Zr", "Zr", "Zr", "Zr", "Zr"], "cartesian_positions_angstrom": [[-3.784, 4.593, -14.626], [0.797, 4.988, -14.629], [-1.896, 6.785, -14.56], [-6.149, 6.152, -14.416], [-0.683, 2.204, -14.286], [-4.244, 8.749, -14.124], [-1.706, 8.887, -12.928], [-1.61, 4.385, -12.972], [0.757, 6.761, -12.487], [-4.295, 6.26, -12.181], [-3.752, 11.575, -12.055], [1.367, 3.443, -12.304], [-3.916, 8.918, -11.346], [-3.591, 3.726, -11.202], [-1.8, 6.589, -11.151], [-1.325, 2.548, -10.813], [-0.249, 4.804, -10.532], [1.973, 5.35, -10.528], [-5.913, 7.296, -10.073], [-1.798, 9.999, -9.745], [-3.554, 6.212, -9.35], [3.687, 6.122, -9.059], [0.054, 7.36, -9.197], [-2.408, 7.826, -8.097], [-1.549, 2.538, -8.065], [-5.916, 8.406, -7.905], [0.016, 4.332, -7.973], [-3.645, 4.274, -7.893], [-3.904, 9.634, -7.677], [-3.909, 5.514, -5.878], [-7.826, 5.551, -5.811], [-0.008, 5.578, -5.898], [-1.984, 6.93, -5.877], [-5.878, 6.952, -5.934], [1.982, 6.956, -5.91], [-1.96, 8.317, -3.921], [-5.881, 8.317, -3.921], [-1.96, 2.772, -3.921], [-3.921, 4.158, -3.921], [-3.921, 9.703, -3.921], [0.0, 4.158, -3.921], [-3.921, 5.545, -1.96], [0.0, 0.0, -1.96], [0.0, 5.545, -1.96], [-1.96, 6.931, -1.96], [-5.881, 6.931, -1.96], [1.96, 6.931, -1.96], [-1.96, 8.317, 0.0], [-5.881, 8.317, 0.0], [-1.96, 2.772, 0.0], [-3.921, 4.158, 0.0], [-3.921, 9.703, 0.0], [0.0, 4.158, 0.0], [-3.921, 5.545, 1.96], [-7.841, 5.545, 1.96], [0.0, 5.545, 1.96], [-1.96, 6.931, 1.96], [-5.881, 6.931, 1.96], [1.96, 6.931, 1.96], [-1.96, 8.317, 3.921], [1.96, 2.772, 3.921], [-1.96, 2.772, 3.921], [-3.921, 4.158, 3.921], [-3.921, 9.703, 3.921], [0.0, 4.158, 3.921], [-3.925, 5.56, 5.876], [-7.845, 5.523, 5.893], [0.016, 5.539, 5.889], [-1.946, 6.929, 5.892], [-5.892, 6.922, 5.877], [1.971, 6.93, 5.872], [-1.948, 2.832, 7.782], [-3.935, 9.628, 7.838], [-3.922, 4.161, 7.818], [0.041, 4.172, 7.865], [-1.942, 8.29, 7.878], [-5.893, 8.245, 7.872], [-1.965, 1.478, 9.718], [3.824, 5.526, 9.752], [-3.892, 5.462, 9.833], [-1.914, 6.893, 9.854], [-5.958, 6.809, 9.836], [0.08, 5.527, 9.873], [-4.104, 8.117, 11.309], [0.619, 3.686, 11.544], [-1.758, 2.794, 11.8], [3.757, 5.176, 12.129], [-3.623, 4.596, 12.05], [-1.571, 7.39, 12.384], [0.796, 6.26, 12.198], [-6.028, 6.776, 12.89], [-1.067, 4.846, 13.624], [-2.184, 9.699, 13.786], [2.072, 3.77, 13.892], [-0.667, 1.425, 14.048], [-3.592, 6.581, 14.032], [-3.48, 2.705, 14.085], [1.023, 5.706, 15.526], [-5.898, 6.854, 15.631], [-1.418, 7.246, 15.774], [-3.832, 9.101, 15.89], [-2.906, 4.762, 15.992], [-0.449, 3.219, 15.926], [-0.821, 5.264, 17.664], [1.751, 3.483, 17.486], [-3.533, 7.025, 17.52], [-2.802, 2.376, 17.403], [-0.248, 0.584, 17.278], [-5.406, 4.259, 17.19], [-3.234, 4.697, 19.454], [-0.533, 2.851, 19.489], [-5.833, 6.542, 19.399], [-1.199, 7.628, 19.54], [1.516, 5.753, 19.617], [-3.74, 9.449, 19.442], [-5.374, 4.371, 21.427], [-2.838, 2.586, 21.318], [-0.077, 0.633, 21.395], [-3.554, 7.014, 21.016], [-0.951, 5.248, 21.085], [1.833, 3.333, 21.159], [-3.069, 4.896, 23.048], [-0.48, 3.056, 22.837], [-5.627, 6.7, 22.991], [-1.203, 7.517, 23.017], [1.396, 5.713, 22.904], [-3.771, 9.364, 22.981], [-5.396, 4.306, 24.935], [-2.702, 2.481, 24.978], [-0.206, 0.751, 24.844], [-3.422, 7.188, 25.296], [-0.788, 5.236, 25.19], [1.745, 3.451, 24.981]]}}], "notes_on_the_results": {"notes": ["in all of its cells the two crystals have mixed, so the interface isn't abrupt: the barrier there is that of the mixed layer found, and not of the contact's own crystal and face, and the interface energy includes the heat of that reaction, as far as this thin cell and short search let it go", "the search could add or remove atoms at the chemical potentials given, as if from a reservoir, and the interface energy includes what that gained; had the two crystals been their only source, with pure elements left over, the same cells would give −0.09 J/m², or less if those elements reacted in turn"]}, "run_times": ["structure search with the learned potential PET-MAD, 3 runs (133 to 179 atoms): 657 to 1,002 s each on 16 vCPUs (AMD EPYC, Intel Xeon).", "r²SCAN relaxation in our DFT code, 3 runs (133 to 179 atoms): 268 to 576 s each on 16 vCPUs (AMD EPYC).", "r²SCAN single point in our DFT code (179 atoms): 1,289 s on 16 vCPUs (AMD EPYC).", "r²SCAN single point in our DFT code (160 atoms): 168 s on 60 vCPUs (Intel Xeon).", "r²SCAN single point in our DFT code (133 atoms): 176 s on 16 vCPUs (AMD EPYC)."]}